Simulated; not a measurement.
{"formula": "SrPdAuZn", "space_group": "R3m", "property": "electric field gradients and quadrupole couplings", "method": {"name": "r²SCAN", "program": "our DFT code", "known_error": "These runs use's own PAW data, which differ from the ground state's."}, "notes": ["The gradients are for atoms at rest. Vzz is the tensor's principal value of largest size. A coupling is the size of eQVzz/h, for the isotope's tabulated quadrupole moment Q (Stone, IAEA, INDC(NDS)-0833, 2021).", "Spin–orbit coupling is left out, which can move the gradients at and beside Au. In our tests it moved some heavy elements' by next to nothing, and Bi's in Bi₂Se₃ by over half."], "caution": "Some of these results are doubtful; see the notes after them.", "structure": {"cell": {"a": 4.45, "c": 15.83}, "sites": [["Sr", "3a", 0, 0, 0], ["Pd", "3a", 0, 0, 0.1996], ["Au", "3a", 0, 0, 0.7974], ["Zn", "3a", 0, 0, 0.5087]], "relaxed_in": "r²SCAN", "starting_structure": "a calculated one from the Alexandria database"}, "values": {"sites": {"Sr": {"Vzz_1e21_V_per_m2": -5.88, "asymmetry": 0.0, "isotope": "87Sr", "quadrupole_coupling_size_MHz": 43.4, "highest_NQR_line_MHz": 7.23}, "Pd": {"Vzz_1e21_V_per_m2": 5.94, "asymmetry": 0.0, "isotope": "105Pd", "quadrupole_coupling_size_MHz": 94.7, "highest_NQR_line_MHz": 28.4}, "Au": {"Vzz_1e21_V_per_m2": 22.8, "asymmetry": 0.0, "Vzz_axis": "along c", "isotope": "197Au", "quadrupole_coupling_size_MHz": 302, "highest_NQR_line_MHz": 151}, "Zn": {"Vzz_1e21_V_per_m2": 7.14, "asymmetry": 0.0, "isotope": "67Zn", "quadrupole_coupling_size_MHz": 21.1, "highest_NQR_line_MHz": 6.32}}}, "ground_state": {"method": "r²SCAN", "program": "our DFT code", "energy_above_hull_meV_per_atom": 83, "magnetic_order": "none"}, "notes_on_the_results": {"notes": ["By Löwdin's projections in our DFT code, Au's d orbitals hold 9.73 electrons, and dxy + dx²−y² − (dxz + dyz)/2 − dz² is −0.02, with z along the axis of Vzz. These counts move charge from anions to cations, so they compare only between sites with like neighbours, and to about 0.03 electron. A positive imbalance makes Vzz more positive, but uneven p orbitals, which aren't counted, often outweigh it.", "The gradient at Pd is what is left of large parts that cancel. In our repeats of gradients over 0.3 × 10²¹ V/m² that passed our other checks, our DFT code's and VASP's sizes differed by over a quarter at 3 of 36 sites of Pd.", "The gradient at Au is less sure than the known error says. Those of linear gold(I) were 11 to 38% too small, and those of square-planar gold(III) up to 1.9 mm/s off, most of all where the measured one is near zero.", "At Sr, Pd and Zn, a coarser mesh of k-points may change the gradient by up to a quarter, or by 0.04 × 10²¹ V/m² where it is small."]}, "run_times": {"this_property": ["Our DFT code, r²SCAN single point with electric field gradients (4 atoms, 12,800 k-points): 56 s on 4 vCPUs (AMD EPYC).", "Our DFT code, r²SCAN single point with electric field gradients on a coarser k-mesh as a check (4 atoms, 5,324 k-points): 86 s on 4 vCPUs (Intel Xeon).", "Our DFT code, r²SCAN single point (4 atoms, 2,560 k-points): 72 s on 4 vCPUs (Intel Xeon).", "Together these used 14 vCPU-minutes."]}}